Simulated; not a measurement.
{"formula": "Mg4CuAu5", "space_group": "P4/mmm", "property": "Bader charges", "method": {"name": "r²SCAN, with Bader's analysis of the density", "program": "our DFT code", "known_error": "In our tests on over 100 crystals, our DFT code's and VASP's mean charges of an element differed by 0.01 e in the median, and by about 0.3 e at most, in perchlorates, where our DFT code's match a calculation with all the electrons."}, "notes": ["Sites are numbered by element in the order of the structure's list, and are given only where an element's atoms differ by 0.05 e or more.", "A Bader charge is not an oxidation state: in a salt it's usually smaller, and in an alloy it also counts how the atoms share the space.", "Our own script averages the atoms' charges, and gives any maximum of the density on a bond between two like atoms of a non-metal or metalloid to those atoms.", "Electrons between the atoms, as in an electride, count as an atom's unless the density has a maximum there.", "The values leave out spin–orbit coupling."], "structure": {"cell": {"a": 3.247, "c": 15.975}, "sites": [["Mg", "2g", 0, 0, 0.1888], ["Mg", "2g", 0, 0, 0.3965], ["Cu", "1a", 0, 0, 0], ["Au", "1d", 0.5, 0.5, 0.5], ["Au", "2h", 0.5, 0.5, 0.0901], ["Au", "2h", 0.5, 0.5, 0.2928]], "relaxed_in": "r²SCAN", "starting_structure": "a calculated one from the Alexandria database"}, "values": {"mean_charges_e": {"Mg": 1.62, "Cu": 0.29, "Au": -1.36}, "charges_of_unlike_sites_e": {"Au1": -1.62, "Au2": -1.0, "Au3": -1.58}, "mean_basin_volumes_Å3": {"Mg": 5.6, "Cu": 11.8, "Au": 26.8}}, "ground_state": {"method": "r²SCAN", "program": "our DFT code", "energy_above_hull_meV_per_atom": 11, "magnetic_order": "none"}, "run_times": {"this_property": ["Our DFT code, r²SCAN single point with Bader charges (10 atoms, 512 k-points): 23 s on 4 vCPUs (AMD EPYC)."]}}